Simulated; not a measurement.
{"series": "Loss of NH2 from As(NH2)Z2 as a radical, in the gas", "what_changes": "the ligand Z, which stays", "about": "These values are gathered from the members' own records, and the series may have further members that aren't given here. A pair of members is compared in the methods that have both. The methods disagree on it if two put it in opposite orders, each by more than any stated margin, and it's otherwise too close to tell if one is within that margin. Signs are counted likewise. A percentage is null where the mean size is within the margin. Agreement between methods doesn't show that they're right.", "quantities": [{"quantity": "the reaction's enthalpy at 298 K, in kJ/mol", "methods_and_checks": ["Single points, in Gaussian bases, on PBE0-D3(BJ) structures, with shared vibrational and spin–orbit terms. CCSD(T) is in a triple-zeta basis, with MP2's correction to quadruple zeta. A member may never have been made. The check that follows covers only the members that are marked as within it. On 36 measured main-group bond enthalpies (nearly all to H, halogens or alkyls, and none of them to Ga or In), ωB97M-V is off by a mean of 10 kJ/mol (3.1%), and passes the marks that were set beforehand."], "members": [{"member": "AsH2(NH2) (Z = H)", "ωB97M-V": 267.2, "PBE0-D3(BJ)": 263.3, "r²SCAN-D4": 250.4, "ωB97M(2)": 275.1, "CCSD(T)": 263.9}, {"member": "AsMe2(NH2) (Z = Me)", "ωB97M-V": 288.6, "PBE0-D3(BJ)": 281.5, "r²SCAN-D4": 270.2, "ωB97M(2)": 297.2, "CCSD(T)": 286.4}, {"member": "AsCl2(NH2) (Z = Cl)", "ωB97M-V": 290.6, "PBE0-D3(BJ)": 284.5, "r²SCAN-D4": 275.2, "ωB97M(2)": 298.5, "CCSD(T)": 287.4}, {"member": "As(NH2)3 (Z = NH2, amido)", "ωB97M-V": 295.2, "PBE0-D3(BJ)": 287.5, "r²SCAN-D4": 277.8, "ωB97M(2)": 303.5, "CCSD(T)": 294.2}], "agreement": {"margin": 4.0, "all methods": {"on_each_member's_sign": {"agree": 4, "disagree": 0}, "on_each_pair's_order": {"agree": 4, "disagree": 0, "too_close_to_tell": 2}}, "PBE0-D3(BJ) against ωB97M-V": {"on_each_member's_sign": {"agree": 4, "disagree": 0}, "on_each_pair's_order": {"agree": 4, "disagree": 0, "too_close_to_tell": 2}, "mean_difference": -6.2, "mean_absolute_difference_as_percent_of_the_mean_size": 2.2, "mean_absolute_difference_in_changes_between_members_as_percent_of_their_mean_size": 14.4}, "r²SCAN-D4 against ωB97M-V": {"on_each_member's_sign": {"agree": 4, "disagree": 0}, "on_each_pair's_order": {"agree": 4, "disagree": 0, "too_close_to_tell": 2}, "mean_difference": -17.0, "mean_absolute_difference_as_percent_of_the_mean_size": 6.0, "mean_absolute_difference_in_changes_between_members_as_percent_of_their_mean_size": 11.2}, "ωB97M(2) against ωB97M-V": {"on_each_member's_sign": {"agree": 4, "disagree": 0}, "on_each_pair's_order": {"agree": 5, "disagree": 0, "too_close_to_tell": 1}, "mean_difference": 8.17, "mean_absolute_difference_as_percent_of_the_mean_size": 2.9, "mean_absolute_difference_in_changes_between_members_as_percent_of_their_mean_size": 2.9}, "CCSD(T) against ωB97M-V": {"on_each_member's_sign": {"agree": 4, "disagree": 0}, "on_each_pair's_order": {"agree": 5, "disagree": 0, "too_close_to_tell": 1}, "mean_difference": -2.43, "mean_absolute_difference_as_percent_of_the_mean_size": 0.8, "mean_absolute_difference_in_changes_between_members_as_percent_of_their_mean_size": 9.2}}}, {"quantity": "the length of the bond that breaks, in Å", "methods_and_checks": ["Relaxed in PBE0-D3(BJ), in the DFT code. On 33 measured gas-phase bond lengths, PBE0-D3(BJ) is off by a mean of 0.009 Å (0.5%), and passes the marks that were set beforehand."], "members": [{"member": "AsH2(NH2) (Z = H)", "PBE0-D3(BJ)": 1.856}, {"member": "AsMe2(NH2) (Z = Me)", "PBE0-D3(BJ)": 1.856}, {"member": "AsCl2(NH2) (Z = Cl)", "PBE0-D3(BJ)": 1.812}, {"member": "As(NH2)3 (Z = NH2, amido)", "PBE0-D3(BJ)": 1.856}]}]}